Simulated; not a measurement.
{"formula": "AgCuInGaTe4", "space_group": "I-4", "property": "point defect", "of": {"defect": "Cu vacancy"}, "method": {"name": "r²SCAN+rVV10 supercell at one k-point, searched from several starting structures in PBEsol, corrected for its size, and set against HSE06's band edges", "program": "VASP 6.6.1, with our DFT code for the band edges and the permittivity, and pydefect 0.10.1 for the correction", "known_error": "This sort of defect wasn't checked systematically, but donors' levels deeper than 0.1 eV were 0.4 eV from measured ones on average, and anion vacancies' 0.6 eV; formation energies were 0.5 eV off for Schottky and Frenkel pairs, nearly all in halides, and a like calculation of neutral oxygen vacancies was 0.8 eV off."}, "notes": ["Charges from +1 to −1 were calculated, in a supercell of 48 atoms whose images lie 11.6 Å apart. There, at one mean-value k-point, away from Γ, VASP relaxed six defect structures with PBEsol, and then, with r²SCAN+rVV10, the best at each charge that the defect held. A relaxation stops, often at its first step in the second functional, once it is predicted to gain under 4 meV more in the first or 8 meV in the second, and that gain is counted. One that runs out of steps may have up to 50 meV left. The size correction (after Kumagai and Oba) uses a static permittivity of 12.8 to 13.4 by axis.", "The remaining notes are on the crystal's structure and ground state.", "r²SCAN+rVV10 puts Cu's and Ag's filled d levels too high, so such a compound's gap is typically 0.6 to 1.1 eV too narrow, and can close.", "With spin–orbit coupling a gap in r²SCAN+rVV10 is usually too narrow, so it needn't be nearer the real one than the gap without."], "values": {"host_band_gap_eV": 1.1, "stable_charges": [0, -1], "transition_levels": [{"charges": "0/-1", "above_valence_band_eV": 0.03, "below_conduction_band_eV": 1.08, "kind": "shallow acceptor"}], "formation_energy_with_fermi_level_at_valence_band_top_eV": {"0": 0.29, "-1": 0.32}, "formation_energy_with_fermi_level_in_mid_gap_eV": -0.24, "growth_for_these_energies": {"favours_the_defect": "most", "chemical_potentials_from_elements_at_0_K_eV": {"Cu": -0.29}, "in_equilibrium_with": ["the phases into which the crystal would decompose, in its place", "solid AgInTe₂ from the Materials Project", "solid CuGaTe₂ from the Materials Project", "solid Ga₂Te₅ from the Materials Project", "solid AgInGa₄Te₈ (structure by analogy)"]}, "opposite_growth": {"chemical_potentials_from_elements_at_0_K_eV": {"Cu": -0.03}, "in_equilibrium_with": ["the phases into which the crystal would decompose, in its place", "elemental Ag", "solid AgInTe₂ from the Materials Project", "solid CuInTe₂ from the Materials Project"], "adds_to_formation_energy_eV": 0.26}}, "structure": {"cell": {"a": 6.256, "c": 12.25}, "sites": [["Ag", "2a", 0, 0, 0], ["Cu", "2c", 0, 0.5, 0.25], ["In", "2d", 0, 0.5, 0.75], ["Ga", "2b", 0, 0, 0.5], ["Te", "8g", 0.2241, 0.2581, 0.3744]], "relaxed_in": "r²SCAN+rVV10", "starting_structure": "a calculated one from the Materials Project"}, "ground_state": {"method": "r²SCAN+rVV10", "program": "our DFT code", "energy_above_hull_meV_per_atom": 5, "magnetic_order": "none"}, "notes_on_the_results": {"notes": ["Aligned by the mean electrostatic potential, HSE06's valence-band top lies 0.35 eV below r²SCAN+rVV10's, and its conduction-band bottom 0.18 eV above r²SCAN+rVV10's, whose gap is 0.57 eV with the supercell's settings. These values leave out spin–orbit coupling, which narrows the ground state's gap by 0.18 eV. Unless it is said below, a deep level stays put while those edges move, so its depth changes by that edge's shift.", "The level (0/−1) is shallow: no deeper state of its hole was found by a search that began in PBEsol, and a hydrogen-like model with a calculated band mass of 0.31 free-electron masses binds it by roughly 0.025 eV.", "At a charge of −1, its 4 nearest Te (at first 2.57 Å away) move about 0.15 Å inwards.", "These energies put the crystal 5 meV per atom above its competing phases of other formulas, which is within the functional's error, so it is taken as level with them, which narrows the chemical potentials' range or fixes them.", "With the Fermi level less than 0.79 eV below the conduction-band bottom its energy is below zero, so it would form until it had pushed the Fermi level back."]}, "run_times": {"this_property": ["Our DFT code, r²SCAN single point, 2 runs (8 atoms): 13 s (36 k-points) and 27 s (144 k-points) on 4 vCPUs (Intel Xeon Platinum 8488C).", "Our DFT code, r²SCAN single point with band energies, 3 runs (8 atoms): from 14 s (5×5×5 k-mesh, bands at 3 k-points) to 46 s (75 k-points, bands at 4 k-points) on 4 vCPUs, summing to 1.7 min.", "Our DFT code, HSE06 single point with band energies (8 atoms, 75 k-points, bands at 1 k-point): 69 s on 16 vCPUs (Intel Xeon).", "Our DFT code, r²SCAN DFPT Γ-point phonons, permittivity and Born charges with their ground state (8 atoms, 144 k-points, further k-points of its own for the field's response): 2.8 min on 16 vCPUs (Intel Xeon).", "pydefect, finite-size charge corrections, 5 runs: 2 to 3 s each on 4 vCPUs, summing to 12 s.", "Its runs, timed or not, include those on the perfect crystal, and any on an element, but not those behind its hull of competing phases."]}}